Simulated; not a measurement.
{"formula": "AlAs", "space_group": "F-43m", "property": "the elastic constants, and the bulk, shear and Young's moduli", "method": {"name": "small strains, starting from the crystal as relaxed in r²SCAN+D3", "program": "our DFT code", "run_in": "r²SCAN+D3", "as_run": ["Our DFT code strained the relaxed crystal, in r²SCAN+D3."], "in_general": "The cell is strained slightly along each independent direction, its atoms are relaxed, and the elastic constants are read from the stresses, in the ground state's own method and magnetic order. The moduli are Hill's means for a dense polycrystal at 0 K. They say how a perfect crystal gives at first, and nothing of when it yields or breaks. Our DFT code, VASP or ABINIT gives the forces and stresses, and our own scripts fit the constants to them. Outside our DFT code they also relax the atoms, and they correct VASP's stress for its cutoff."}, "notes": ["Our DFT code strained the relaxed crystal, in r²SCAN+D3."], "structure": {"cell": {"a": 5.653}, "sites": [["Al", "4a", 0, 0, 0], ["As", "4c", 0.25, 0.25, 0.25]], "relaxed_in": "r²SCAN+D3", "starting_structure": "a measured one from the Crystallography Open Database"}, "values": {"bulk_modulus_in_GPa": 78, "shear_modulus_in_GPa": 45, "Young's_modulus_in_GPa": 114}, "notes_on_the_results": {"notes": ["Elastic constants in GPa (atoms relaxed under strains of about 1%): C₁₁ = 119, C₁₂ = 57.8, C₄₄ = 58.9.", "A polycrystal, by Hill's mean: bulk modulus 78.1 GPa, shear modulus 45.2 GPa, Young's modulus 114 GPa, Poisson's ratio 0.26."]}, "run_times": {"this_calculation": ["Our DFT code, r²SCAN+D3 relaxation in a fixed cell for the elastic constants, 2 runs (2 atoms, 432 k-points, 3 steps): 6 to 7 s each on 4 vCPUs (Intel Xeon)."]}}